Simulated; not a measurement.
{"formula": "CaLaMgAg", "space_group": "P4mm", "property": "relaxed structure and formation energy", "method": {"name": "r²SCAN", "program": "dft", "known_error": "On alloys and other crystals with few anions or none in our tests, it missed measured formation enthalpies by 0.05 eV per atom and volumes by 1.5% on average. Its competing phases and elements may have used any of our builds. Put on one zero, their energies agreed within 0.13 meV per atom in nine of ten, but about one magnetic run in fifty ended in another state."}, "notes": ["A learned potential took the relaxation's first steps, and DFT finished it. No distortion of lower symmetry was looked for, except any that an order of spins or orbitals brings, so the crystal may be unstable against one.", "The hull is built from a list of measured and predicted phases of these elements, in the same method. Most of those were relaxed by a learned potential and then loosely by DFT, which in a few left the potential's cell as it was.", "In our tests the cohesive energies of 22 transition metals missed by 0.4 eV per atom on average, and a compound carries its elements' errors in proportion.", "The states at the Fermi level are averaged over about 0.1 eV.", "Our list of phases has no other structure of this formula, so none was compared."], "caution": "Some of these results are doubtful; see the notes after them.", "structure": {"cell": {"a": 3.822, "c": 7.874}, "sites": [["Ca", "1a", 0, 0, 0], ["La", "1a", 0, 0, 0.463], ["Mg", "1b", 0.5, 0.5, 0.7342], ["Ag", "1b", 0.5, 0.5, 0.224]], "relaxed_in": "r²SCAN", "before_relaxation": {"source": "a calculated one from the Alexandria database", "space_group": "P4mm", "cell": {"a": 3.843, "c": 7.811}, "sites": [["Ca", "1a", 0, 0, 0], ["La", "1a", 0, 0, 0.4685], ["Mg", "1b", 0.5, 0.5, 0.7366], ["Ag", "1b", 0.5, 0.5, 0.2279]]}}, "values": {"formation_energy_eV_per_atom": -0.183, "energy_above_hull_meV_per_atom": 38, "cohesive_energy_eV_per_atom": 2.83, "band_gap_eV": 0.0, "states_at_fermi_level_per_eV_per_atom": 0.72, "unenhanced_sommerfeld_coefficient_mJ_per_K2_per_mol_of_atoms": 1.7, "density_g_per_cm3": 4.49, "volume_Å3_per_atom": 28.75, "magnetic_order": "ferromagnetic", "kind_of_order_is_decided_in_this_method": false, "net_moment_μB_per_formula_unit": 0.28, "dimensions_of_bonding": 3, "is_polar": true, "nearest_neighbours_Å": {"Ca–Ag": 3.23, "La–Ag": 3.29, "Ca–Mg": 3.42}, "neighbours": {"Ca": "4 Ag at 3.23 Å, 4 Mg at 3.42 Å, 1 La at 3.65 Å and 4 Ca at 3.82 Å", "La": "4 Ag at 3.29 Å, 4 Mg at 3.44 Å, 1 Ca at 3.65 Å and 4 La at 3.82 Å", "Mg": "4 Ca at 3.42 Å and 4 La at 3.44 Å", "Ag": "4 Ca at 3.23 Å and 4 La at 3.29 Å"}, "shortest_distances_of_other_pairs_Å": {"Mg–Mg": 3.82, "Ag–Ag": 3.82, "Mg–Ag": 3.86}, "lowest_mixture_of_other_formulas": [{"formula": "Ca5Ag3", "space_group": "I4/mcm", "share_of_atoms": 0.4, "formation_energy_eV_per_atom": -0.257, "structure_is_from": "the Materials Project"}, {"formula": "LaMg", "space_group": "Pm-3m", "share_of_atoms": 0.3, "formation_energy_eV_per_atom": -0.125, "structure_is_from": "the Materials Project"}, {"formula": "LaMgAg", "space_group": "P-62m", "share_of_atoms": 0.3, "formation_energy_eV_per_atom": -0.268, "structure_is_from": "the Materials Project"}], "energy_above_that_mixture_meV_per_atom": 38}, "notes_on_the_results": {"notes": ["The formation energy is relative to fcc Ca, double hcp La, hcp Mg and fcc Ag.", "The magnetic order is undecided, since a rougher run with opposed spins, which are slight within the atomic spheres, ended near or below parallel spins and wasn't followed up. DFT often gives a metal weak moments that the real one lacks, so this one's may not be real."]}, "run_times": {"relaxation_and_ground_state": ["The learned potential PET-MAD, first guess at the structure, which DFT may not use (4 atoms): 13 s on 4 vCPUs (AMD EPYC).", "r²SCAN single point, 10 runs: from 4 s (4 atoms, 294 k-points, light settings) to 35 s (8 atoms, 150 k-points, spin-polarised, light settings) on 4 vCPUs (AMD EPYC), summing to 2.6 min.", "r²SCAN relaxation (4 atoms, 300 k-points, spin-polarised, 6 steps): 24 s on 4 vCPUs (AMD EPYC).", "r²SCAN relaxation, 2 runs (4 atoms, 1,728 k-points, 6 steps): 19 s and 35 s (spin-polarised) on 16 vCPUs (AMD EPYC).", "r²SCAN single point with band energies (4 atoms, 1,728 k-points, bands at 175 k-points, spin-polarised): 34 s on 16 vCPUs (AMD EPYC).", "Together these used 36 vCPU-minutes."]}}